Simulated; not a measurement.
{"material": "monolayer GaS on Zn(0001)", "family": "contacts to monolayer semiconductors", "design": {"channel": "GaS", "contact": "Zn", "face": null}, "system": "monolayer GaS on Zn(0001)", "channel": "GaS", "contact": "Zn", "contact_structure": "hcp", "contact_face": "(0001)", "method": "One unstrained sheet on a slab of the contact, relaxed in r²SCAN+rVV10 by our DFT code, with 0.1 eV of Gaussian smearing, from a structure that the learned potential PET-MAD had chosen and relaxed. The free sheet's HSE06 band edges, with spin–orbit shifts from r²SCAN in VASP, are placed by the electrostatic potential at the sheet's innermost atoms. The values are the cells' weighted mean.", "check_against_measurements": {"summary": "Against published spectra of 18 monolayers on clean conductors (such as those of Bruix et al.), hole barriers were 0.20 eV off (root mean square, and 0.64 at worst), and the change from one channel to another 0.13 eV off, while three monolayer transistors' electron barriers (Xing et al. and Liu et al.) were 0.16 to 0.63 eV under the calculated ones. The change from one contact to another is much less sure: in those spectra it was 0.23 eV off, no better than predicting no change (0.20), and in devices, mostly of thicker flakes that were calculated as one sheet, it was 0.34 eV off against 0.42, a gain that rests on one laboratory's series, with only 5 of 14 large calculated changes measured at half their size or more. One more measured contact gave no result, as its relaxation didn't settle. A later comparison, with one spectrum each of MoSSe, WSSe, PtTe₂, phosphorene, arsenene and PbI₂ (such as that of Sakano et al.), was worse: their hole barriers were 0.38 eV off (0.73 for phosphorene), and a change of channel 0.41 eV, against 0.73 for predicting none. Beyond those, only the dichalcogenides of Mo and W, PtSe₂, InSe and GaSe were compared. The other properties, the metallic compounds and most of the other contacts weren't.", "properties": {"electron barrier": {"bar": "missed, with an error of 0.23 eV in a change of contact in spectra, against 0.20 for predicting no change, though it met the bar in devices and, over all the spectra, for a change of channel", "least_change_taken_as_resolved": "0.45 eV"}, "hole barrier": {"bar": "missed, with an error of 0.23 eV in a change of contact in spectra, against 0.20 for predicting no change, though it met the bar in devices and, over all the spectra, for a change of channel", "least_change_taken_as_resolved": "0.45 eV"}}, "failed": {"a barrier's change between two contacts, against spectra": "an error in a change of 0.23 eV, against a bar of 0.40 and 0.20 for predicting no change, though it beat that against devices"}}, "limits": "This is an ideal, clean and static contact to an undoped sheet, unlike a metal that is evaporated straight onto one. The free sheet's edges are moved rigidly, which leaves out the contact's screening of the gap and the mixing of their states. Barriers read from transistors can be far lower. Only pure Fe, Co and Ni have spin, and no charge density wave is looked for, though a contact's free top layer can relax into one. The sheet can shift one thin slab's work function by up to about 0.3 eV.", "definitions": "The electron barrier is the sheet's conduction edge less the Fermi level, and the hole barrier the Fermi level less its valence edge. The spacing is between the two facing planes of atoms. The work of separation parts the two without letting either relax.", "free_sheet": {"structure": "GaSe type", "lattice_A": [3.576, 3.576], "ionisation_energy_eV": 6.808, "electron_affinity_eV": 3.534}, "values": {"electron_barrier_eV": 0.653, "hole_barrier_eV": 2.621, "work_function_of_slab_underside_eV": 4.312, "vacuum_level_change_on_adding_sheet_eV": -0.121, "rigid_work_of_separation_J_per_m2": 0.309, "spacing_between_outer_planes_A": 3.385}, "cells": [{"contact_thickness": "4 planes", "contact_strains": [0.0048, 0.0048], "area_A2": 77.52, "weight": 0.5, "values": {"electron_barrier_eV": 0.68, "hole_barrier_eV": 2.594, "work_function_of_slab_underside_eV": 4.346, "vacuum_level_change_on_adding_sheet_eV": -0.125, "rigid_work_of_separation_J_per_m2": 0.302, "spacing_between_outer_planes_A": 3.399}, "largest_force_eV_per_A": 0.038, "structure_from_learned_potential": {"cell_A": [[-1.788, 9.291, 0.0], [-7.152, -6.194, 0.0], [0.0, 0.0, 29.089]], "symbols": ["Ga", "Ga", "S", "S", "Ga", "Ga", "S", "S", "Ga", "Ga", "S", "S", "Ga", "Ga", "S", "S", "Ga", "Ga", "S", "S", "Ga", "Ga", "S", "S", "Ga", "Ga", "S", "S", "Zn", "Zn", "Zn", "Zn", "Zn", "Zn", "Zn", "Zn", "Zn", "Zn", "Zn", "Zn", "Zn", "Zn", "Zn", "Zn", "Zn", "Zn", "Zn", "Zn", "Zn", "Zn", "Zn", "Zn", "Zn", "Zn", "Zn", "Zn", "Zn", "Zn", "Zn", "Zn", "Zn", "Zn", "Zn", "Zn", "Zn", "Zn", "Zn", "Zn", "Zn", "Zn", "Zn", "Zn", "Zn", "Zn", "Zn", "Zn", "Zn", "Zn", "Zn", "Zn"], "positions_A": [[-10.813, 1.552, 21.011], [-10.813, 1.55, 18.557], [-10.812, 3.618, 22.087], [-10.818, 3.615, 17.456], [-12.601, 4.65, 21.014], [-12.586, 4.66, 18.567], [-12.602, 6.716, 22.087], [-12.599, 6.712, 17.452], [-9.026, 4.649, 21.005], [-9.022, 4.652, 18.548], [-9.025, 6.713, 22.085], [-9.024, 6.72, 17.451], [-10.813, 7.746, 21.009], [-10.813, 7.75, 18.556], [-10.812, 9.812, 22.086], [-10.816, 9.812, 17.446], [-5.449, 4.649, 21.008], [-5.45, 4.643, 18.552], [-5.449, 6.714, 22.088], [-5.453, 6.715, 17.455], [-7.236, 7.747, 21.013], [-7.238, 7.73, 18.563], [-7.238, 9.812, 22.09], [-7.231, 9.811, 17.476], [-9.023, 10.841, 21.007], [-9.043, 10.852, 18.553], [-9.026, 12.907, 22.082], [-9.025, 12.908, 17.444], [-0.01, 0.002, 14.196], [-1.106, 2.387, 14.202], [-2.63, 0.245, 14.38], [-4.133, -1.889, 14.346], [-5.638, -4.046, 14.201], [-2.207, 4.764, 14.178], [-3.727, 2.607, 14.258], [-5.246, 0.484, 14.694], [-6.731, -1.653, 14.255], [-3.308, 7.152, 14.19], [-4.816, 5.008, 14.19], [-6.326, 2.848, 14.247], [-7.83, 0.714, 14.221], [-1.375, -0.635, 11.799], [-2.476, 1.747, 11.799], [-3.988, -0.397, 11.799], [-5.501, -2.541, 11.799], [-7.014, -4.685, 11.799], [-3.576, 4.129, 11.799], [-5.089, 1.985, 11.799], [-6.602, -0.159, 11.799], [-0.963, 3.891, 11.799], [-4.676, 6.511, 11.799], [-6.189, 4.367, 11.799], [-7.702, 2.223, 11.799], [-2.063, 6.273, 11.799], [0.0, 0.0, 9.42], [-1.1, 2.382, 9.42], [-2.613, 0.238, 9.42], [-4.126, -1.906, 9.42], [-5.639, -4.05, 9.42], [-2.201, 4.764, 9.42], [-3.714, 2.62, 9.42], [-5.226, 0.476, 9.42], [-6.739, -1.668, 9.42], [-3.301, 7.147, 9.42], [-4.814, 5.003, 9.42], [-6.327, 2.859, 9.42], [-7.84, 0.715, 9.42], [-1.375, -0.635, 7.0], [-2.476, 1.747, 7.0], [-3.988, -0.397, 7.0], [-5.501, -2.541, 7.0], [-7.014, -4.685, 7.0], [-3.576, 4.129, 7.0], [-5.089, 1.985, 7.0], [-6.602, -0.159, 7.0], [-0.963, 3.891, 7.0], [-4.676, 6.511, 7.0], [-6.189, 4.367, 7.0], [-7.702, 2.223, 7.0], [-2.063, 6.273, 7.0]]}, "structure_after_dft": {"cell_A": [[-1.788, 9.291, 0.0], [-7.152, -6.194, 0.0], [0.0, 0.0, 29.089]], "symbols": ["Ga", "Ga", "S", "S", "Ga", "Ga", "S", "S", "Ga", "Ga", "S", "S", "Ga", "Ga", "S", "S", "Ga", "Ga", "S", "S", "Ga", "Ga", "S", "S", "Ga", "Ga", "S", "S", "Zn", "Zn", "Zn", "Zn", "Zn", "Zn", "Zn", "Zn", "Zn", "Zn", "Zn", "Zn", "Zn", "Zn", "Zn", "Zn", "Zn", "Zn", "Zn", "Zn", "Zn", "Zn", "Zn", "Zn", "Zn", "Zn", "Zn", "Zn", "Zn", "Zn", "Zn", "Zn", "Zn", "Zn", "Zn", "Zn", "Zn", "Zn", "Zn", "Zn", "Zn", "Zn", "Zn", "Zn", "Zn", "Zn", "Zn", "Zn", "Zn", "Zn", "Zn", "Zn"], "positions_A": [[-10.814, 1.553, 21.069], [-10.817, 1.55, 18.636], [-10.817, 3.616, 22.145], [-10.82, 3.613, 17.559], [-12.608, 4.646, 21.074], [-12.607, 4.649, 18.637], [-12.606, 6.712, 22.145], [-12.606, 6.708, 17.554], [-9.029, 4.648, 21.07], [-9.026, 4.648, 18.632], [-9.03, 6.712, 22.144], [-9.028, 6.712, 17.553], [-10.819, 7.745, 21.069], [-10.817, 7.742, 18.633], [-10.817, 9.808, 22.145], [-10.818, 9.809, 17.559], [-5.452, 4.649, 21.068], [-5.456, 4.643, 18.632], [-5.451, 6.712, 22.144], [-5.454, 6.713, 17.56], [-7.239, 7.745, 21.074], [-7.243, 7.742, 18.638], [-7.242, 9.808, 22.152], [-7.239, 9.805, 17.552], [-9.027, 10.839, 21.072], [-9.025, 10.838, 18.634], [-9.028, 12.906, 22.143], [-9.029, 12.901, 17.553], [-0.001, -0.0, 14.132], [-1.101, 2.382, 14.132], [-2.615, 0.237, 14.2], [-4.127, -1.905, 14.194], [-5.638, -4.049, 14.133], [-2.201, 4.764, 14.121], [-3.714, 2.617, 14.165], [-5.228, 0.478, 14.245], [-6.738, -1.664, 14.161], [-3.303, 7.147, 14.132], [-4.814, 5.002, 14.126], [-6.324, 2.856, 14.152], [-7.838, 0.715, 14.148], [-1.375, -0.635, 11.742], [-2.476, 1.747, 11.742], [-3.988, -0.397, 11.742], [-5.501, -2.541, 11.742], [-7.014, -4.685, 11.742], [-3.576, 4.129, 11.742], [-5.089, 1.985, 11.742], [-6.602, -0.159, 11.742], [-0.963, 3.891, 11.742], [-4.676, 6.511, 11.742], [-6.189, 4.367, 11.742], [-7.702, 2.223, 11.742], [-2.063, 6.273, 11.742], [0.0, 0.0, 9.408], [-1.1, 2.382, 9.408], [-2.613, 0.238, 9.408], [-4.126, -1.906, 9.408], [-5.639, -4.05, 9.408], [-2.201, 4.764, 9.408], [-3.714, 2.62, 9.408], [-5.226, 0.476, 9.408], [-6.739, -1.668, 9.408], [-3.301, 7.147, 9.408], [-4.814, 5.003, 9.408], [-6.327, 2.859, 9.408], [-7.84, 0.715, 9.408], [-1.375, -0.635, 7.012], [-2.476, 1.747, 7.012], [-3.988, -0.397, 7.012], [-5.501, -2.541, 7.012], [-7.014, -4.685, 7.012], [-3.576, 4.129, 7.012], [-5.089, 1.985, 7.012], [-6.602, -0.159, 7.012], [-0.963, 3.891, 7.012], [-4.676, 6.511, 7.012], [-6.189, 4.367, 7.012], [-7.702, 2.223, 7.012], [-2.063, 6.273, 7.012]]}}, {"contact_thickness": "5 planes", "contact_strains": [0.0048, 0.0048], "area_A2": 77.52, "weight": 0.5, "values": {"electron_barrier_eV": 0.626, "hole_barrier_eV": 2.648, "work_function_of_slab_underside_eV": 4.279, "vacuum_level_change_on_adding_sheet_eV": -0.116, "rigid_work_of_separation_J_per_m2": 0.316, "spacing_between_outer_planes_A": 3.372}, "largest_force_eV_per_A": 0.035, "structure_from_learned_potential": {"cell_A": [[-1.788, 9.291, 0.0], [-7.152, -6.194, 0.0], [0.0, 0.0, 31.428]], "symbols": ["Ga", "Ga", "S", "S", "Ga", "Ga", "S", "S", "Ga", "Ga", "S", "S", "Ga", "Ga", "S", "S", "Ga", "Ga", "S", "S", "Ga", "Ga", "S", "S", "Ga", "Ga", "S", "S", "Zn", "Zn", "Zn", "Zn", "Zn", "Zn", "Zn", "Zn", "Zn", "Zn", "Zn", "Zn", "Zn", "Zn", "Zn", "Zn", "Zn", "Zn", "Zn", "Zn", "Zn", "Zn", "Zn", "Zn", "Zn", "Zn", "Zn", "Zn", "Zn", "Zn", "Zn", "Zn", "Zn", "Zn", "Zn", "Zn", "Zn", "Zn", "Zn", "Zn", "Zn", "Zn", "Zn", "Zn", "Zn", "Zn", "Zn", "Zn", "Zn", "Zn", "Zn", "Zn", "Zn", "Zn", "Zn", "Zn", "Zn", "Zn", "Zn", "Zn", "Zn", "Zn", "Zn", "Zn", "Zn"], "positions_A": [[-10.812, 1.562, 23.349], [-10.816, 1.561, 20.899], [-10.812, 3.628, 24.424], [-10.82, 3.625, 19.797], [-12.602, 4.659, 23.35], [-12.59, 4.67, 20.905], [-12.604, 6.726, 24.425], [-12.602, 6.724, 19.796], [-9.026, 4.658, 23.344], [-9.025, 4.661, 20.89], [-9.026, 6.723, 24.422], [-9.029, 6.73, 19.796], [-10.815, 7.756, 23.35], [-10.815, 7.762, 20.898], [-10.814, 9.821, 24.428], [-10.818, 9.822, 19.789], [-5.451, 4.658, 23.346], [-5.455, 4.652, 20.894], [-5.45, 6.723, 24.425], [-5.455, 6.725, 19.798], [-7.237, 7.757, 23.351], [-7.242, 7.742, 20.9], [-7.239, 9.822, 24.426], [-7.233, 9.821, 19.812], [-9.026, 10.851, 23.346], [-9.044, 10.862, 20.896], [-9.028, 12.918, 24.422], [-9.028, 12.919, 19.787], [-0.012, 0.003, 16.538], [-1.108, 2.388, 16.547], [-2.629, 0.247, 16.742], [-4.134, -1.888, 16.712], [-5.639, -4.044, 16.548], [-2.207, 4.766, 16.515], [-3.729, 2.611, 16.616], [-5.246, 0.486, 17.061], [-6.735, -1.653, 16.621], [-3.31, 7.153, 16.53], [-4.817, 5.01, 16.531], [-6.328, 2.851, 16.611], [-7.832, 0.716, 16.577], [-1.375, -0.635, 14.141], [-2.476, 1.747, 14.141], [-3.988, -0.397, 14.141], [-5.501, -2.541, 14.141], [-7.014, -4.685, 14.141], [-3.576, 4.129, 14.141], [-5.089, 1.985, 14.141], [-6.602, -0.159, 14.141], [-0.963, 3.891, 14.141], [-4.676, 6.511, 14.141], [-6.189, 4.367, 14.141], [-7.702, 2.223, 14.141], [-2.063, 6.273, 14.141], [0.0, 0.0, 11.774], [-1.1, 2.382, 11.774], [-2.613, 0.238, 11.774], [-4.126, -1.906, 11.774], [-5.639, -4.05, 11.774], [-2.201, 4.764, 11.774], [-3.714, 2.62, 11.774], [-5.226, 0.476, 11.774], [-6.739, -1.668, 11.774], [-3.301, 7.147, 11.774], [-4.814, 5.003, 11.774], [-6.327, 2.859, 11.774], [-7.84, 0.715, 11.774], [-1.375, -0.635, 9.418], [-2.476, 1.747, 9.418], [-3.988, -0.397, 9.418], [-5.501, -2.541, 9.418], [-7.014, -4.685, 9.418], [-3.576, 4.129, 9.418], [-5.089, 1.985, 9.418], [-6.602, -0.159, 9.418], [-0.963, 3.891, 9.418], [-4.676, 6.511, 9.418], [-6.189, 4.367, 9.418], [-7.702, 2.223, 9.418], [-2.063, 6.273, 9.418], [0.0, 0.0, 7.0], [-1.1, 2.382, 7.0], [-2.613, 0.238, 7.0], [-4.126, -1.906, 7.0], [-5.639, -4.05, 7.0], [-2.201, 4.764, 7.0], [-3.714, 2.62, 7.0], [-5.226, 0.476, 7.0], [-6.739, -1.668, 7.0], [-3.301, 7.147, 7.0], [-4.814, 5.003, 7.0], [-6.327, 2.859, 7.0], [-7.84, 0.715, 7.0]]}, "structure_after_dft": {"cell_A": [[-1.788, 9.291, 0.0], [-7.152, -6.194, 0.0], [0.0, 0.0, 31.428]], "symbols": ["Ga", "Ga", "S", "S", "Ga", "Ga", "S", "S", "Ga", "Ga", "S", "S", "Ga", "Ga", "S", "S", "Ga", "Ga", "S", "S", "Ga", "Ga", "S", "S", "Ga", "Ga", "S", "S", "Zn", "Zn", "Zn", "Zn", "Zn", "Zn", "Zn", "Zn", "Zn", "Zn", "Zn", "Zn", "Zn", "Zn", "Zn", "Zn", "Zn", "Zn", "Zn", "Zn", "Zn", "Zn", "Zn", "Zn", "Zn", "Zn", "Zn", "Zn", "Zn", "Zn", "Zn", "Zn", "Zn", "Zn", "Zn", "Zn", "Zn", "Zn", "Zn", "Zn", "Zn", "Zn", "Zn", "Zn", "Zn", "Zn", "Zn", "Zn", "Zn", "Zn", "Zn", "Zn", "Zn", "Zn", "Zn", "Zn", "Zn", "Zn", "Zn", "Zn", "Zn", "Zn", "Zn", "Zn", "Zn"], "positions_A": [[-10.811, 1.568, 23.35], [-10.81, 1.57, 20.912], [-10.809, 3.633, 24.423], [-10.814, 3.634, 19.831], [-12.6, 4.665, 23.353], [-12.597, 4.668, 20.919], [-12.599, 6.73, 24.425], [-12.596, 6.728, 19.833], [-9.022, 4.665, 23.346], [-9.02, 4.663, 20.908], [-9.022, 6.729, 24.422], [-9.019, 6.731, 19.831], [-10.811, 7.76, 23.349], [-10.807, 7.764, 20.912], [-10.812, 9.825, 24.425], [-10.809, 9.828, 19.83], [-5.446, 4.665, 23.348], [-5.445, 4.663, 20.91], [-5.447, 6.729, 24.424], [-5.447, 6.732, 19.832], [-7.234, 7.763, 23.351], [-7.233, 7.76, 20.915], [-7.235, 9.826, 24.428], [-7.23, 9.826, 19.832], [-9.024, 10.856, 23.352], [-9.024, 10.862, 20.912], [-9.022, 12.923, 24.421], [-9.02, 12.923, 19.826], [-0.001, -0.001, 16.435], [-1.101, 2.382, 16.438], [-2.616, 0.238, 16.503], [-4.13, -1.9, 16.472], [-5.639, -4.048, 16.437], [-2.202, 4.764, 16.428], [-3.715, 2.615, 16.459], [-5.231, 0.479, 16.553], [-6.74, -1.663, 16.466], [-3.302, 7.147, 16.437], [-4.813, 5.003, 16.434], [-6.323, 2.855, 16.45], [-7.836, 0.715, 16.454], [-1.375, -0.635, 14.065], [-2.476, 1.747, 14.065], [-3.988, -0.397, 14.065], [-5.501, -2.541, 14.065], [-7.014, -4.685, 14.065], [-3.576, 4.129, 14.065], [-5.089, 1.985, 14.065], [-6.602, -0.159, 14.065], [-0.963, 3.891, 14.065], [-4.676, 6.511, 14.065], [-6.189, 4.367, 14.065], [-7.702, 2.223, 14.065], [-2.063, 6.273, 14.065], [0.0, 0.0, 11.778], [-1.1, 2.382, 11.778], [-2.613, 0.238, 11.778], [-4.126, -1.906, 11.778], [-5.639, -4.05, 11.778], [-2.201, 4.764, 11.778], [-3.714, 2.62, 11.778], [-5.226, 0.476, 11.778], [-6.739, -1.668, 11.778], [-3.301, 7.147, 11.778], [-4.814, 5.003, 11.778], [-6.327, 2.859, 11.778], [-7.84, 0.715, 11.778], [-1.375, -0.635, 9.499], [-2.476, 1.747, 9.499], [-3.988, -0.397, 9.499], [-5.501, -2.541, 9.499], [-7.014, -4.685, 9.499], [-3.576, 4.129, 9.499], [-5.089, 1.985, 9.499], [-6.602, -0.159, 9.499], [-0.963, 3.891, 9.499], [-4.676, 6.511, 9.499], [-6.189, 4.367, 9.499], [-7.702, 2.223, 9.499], [-2.063, 6.273, 9.499], [0.0, 0.0, 7.131], [-1.1, 2.382, 7.131], [-2.613, 0.238, 7.131], [-4.126, -1.906, 7.131], [-5.639, -4.05, 7.131], [-2.201, 4.764, 7.131], [-3.714, 2.62, 7.131], [-5.226, 0.476, 7.131], [-6.739, -1.668, 7.131], [-3.301, 7.147, 7.131], [-4.814, 5.003, 7.131], [-6.327, 2.859, 7.131], [-7.84, 0.715, 7.131]]}}], "run_times": ["starting structure from the learned potential PET-MAD, 2 runs (80 to 93 atoms): 49 to 53 s each on 16 vCPUs (AMD EPYC).", "r²SCAN+rVV10 relaxation in our DFT code, 2 runs (80 to 93 atoms): 537 to 684 s each on 16 vCPUs (AMD EPYC).", "r²SCAN+rVV10 single point in our DFT code, 2 runs (80 to 93 atoms): 191 to 211 s each on 60 vCPUs (AMD EPYC).", "r²SCAN+rVV10 single points on the whole and its two parts in our DFT code, 2 runs (80 to 93 atoms): 134 to 228 s each on 16 vCPUs (AMD EPYC)."]}